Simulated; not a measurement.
{"formula": "Ba2Pt3AgSn4", "space_group": "P-4m2", "property": "relaxed structure and formation energy", "method": {"name": "r²SCAN", "program": "our DFT code", "known_error": "On alloys and other crystals with few anions or none in our tests, it missed measured formation enthalpies by 0.05 eV per atom and volumes by 1.5% on average. Its competing phases and elements may have used any of our builds. Put on one zero, their energies agreed within 0.13 meV per atom in nine of ten, but about one magnetic run in fifty ended in another state."}, "notes": ["A learned potential took the relaxation's first steps, and DFT finished it. No distortion of lower symmetry was looked for, except any that an order of spins or orbitals brings, so the crystal may be unstable against one.", "The values with spin–orbit coupling rest on a further run, with no atom moved. All the others leave it out. In our tests on six compounds, our DFT code and VASP differed by 0.01 eV per atom on average in the coupling's effect on the formation energy.", "The hull is built from a list of measured and predicted phases of these elements, in the same method. Most of those were relaxed by a learned potential and then loosely by DFT, which in a few left the potential's cell as it was.", "In our tests the cohesive energies of 22 transition metals missed by 0.4 eV per atom on average, and a compound carries its elements' errors in proportion.", "The states at the Fermi level are averaged over about 0.1 eV.", "A label such as Pt1 counts that element's sites, in the structure's order.", "The formation energy is relative to bcc Ba, fcc Pt, fcc Ag and grey Sn.", "Our list of phases has no other structure of this formula, so none was compared.", "r²SCAN puts grey tin, the reference for Sn, about 0.1 eV per atom too far below white tin, the metal (against the real difference in Mehl et al., arXiv:2010.07168). So a metal's formation energy can be about 0.1 eV too high for each Sn atom, as our fit to measured intermetallics also finds, with a wide scatter. That changes its energy above the hull only where elemental Sn is a competing phase."], "values": {"formation_energy_eV_per_atom": -0.756, "energy_above_hull_meV_per_atom": 15, "cohesive_energy_eV_per_atom": 4.46, "band_gap_eV": 0.0, "states_at_fermi_level_per_eV_per_atom": 0.47, "unenhanced_sommerfeld_coefficient_mJ_per_K2_per_mol_of_atoms": 1.11, "density_g_per_cm3": 9.69, "volume_Å3_per_atom": 24.71, "magnetic_order": "none", "formation_energy_with_spin_orbit_eV_per_atom": -0.735, "band_gap_with_spin_orbit_eV": 0.0, "states_at_fermi_level_with_spin_orbit_per_eV_per_atom": 0.48, "dimensions_of_bonding": 3, "is_polar": false, "nearest_neighbours_Å": {"Pt–Sn": 2.7, "Ag–Sn": 2.76, "Ba–Pt": 3.58}, "neighbours": {"Ba": "6 Pt (2 at 3.58 and 4 at 3.68 Å), 2 Ag at 3.58 Å and 8 Sn (4 at 3.61 and 4 at 3.63 Å) [1 more Sn at 4.01 Å]", "Pt1": "4 Sn at 2.76 Å, 4 Ag at 3.40 Å and 4 Ba at 3.58 Å", "Pt2": "5 Sn (1 at 2.70 and 4 at 2.73 Å) and 4 Ba at 3.68 Å", "Ag": "4 Sn at 2.76 Å, 4 Pt at 3.40 Å and 4 Ba at 3.58 Å", "Sn1 and Sn2": "4 Pt at 2.73 Å, 4 Sn at 3.40 Å and 4 Ba at 3.61 Å", "Sn3": "3 Pt (1 at 2.70 and 2 at 2.76 Å), 2 Ag at 2.76 Å and 4 Ba at 3.63 Å [1 more Ba at 4.01 Å]"}, "lowest_mixture_of_other_formulas": [{"formula": "BaPt2Sn2", "space_group": "P2_1/m", "share_of_atoms": 0.5, "formation_energy_eV_per_atom": -0.869, "structure_is_from": "OQMD"}, {"formula": "BaPtAgSn2", "space_group": "P4/nmm", "share_of_atoms": 0.5, "formation_energy_eV_per_atom": -0.674, "structure_is_by_analogy": true}], "energy_above_that_mixture_meV_per_atom": 15}, "structure": {"cell": {"a": 4.804, "c": 10.707}, "sites": [["Ba", "2g", 0, 0.5, 0.2478], ["Pt", "1a", 0, 0, 0], ["Pt", "2g", 0, 0.5, 0.6204], ["Ag", "1b", 0.5, 0.5, 0], ["Sn", "1c", 0.5, 0.5, 0.5], ["Sn", "1d", 0, 0, 0.5], ["Sn", "2g", 0, 0.5, 0.873]], "relaxed_in": "r²SCAN", "before_relaxation": {"source": "a calculated one from the Alexandria database", "space_group": "P-4m2", "cell": {"a": 4.809, "c": 10.906}, "sites": [["Ba", "2g", 0, 0.5, 0.2483], ["Pt", "1a", 0, 0, 0], ["Pt", "2g", 0, 0.5, 0.6228], ["Ag", "1b", 0.5, 0.5, 0], ["Sn", "1c", 0.5, 0.5, 0.5], ["Sn", "1d", 0, 0, 0.5], ["Sn", "2g", 0, 0.5, 0.8719]]}}, "notes_on_the_results": {"notes": ["No lower state came from starting with parallel or opposed spins."]}, "run_times": {"relaxation_and_ground_state": ["The learned potential PET-MAD, first guess at the structure, which DFT may not use (10 atoms): 12 s on 4 vCPUs (AMD EPYC).", "Our DFT code, r²SCAN single point, 10 runs: from 15 s (10 atoms, 128 k-points, light settings) to 63 s (20 atoms, 64 k-points, spin-polarised, light settings) on 4 vCPUs (AMD EPYC), summing to 5.5 min.", "Our DFT code, r²SCAN single point (20 atoms, 64 k-points, spin-polarised, light settings): 23 s on 16 vCPUs (AMD EPYC).", "Our DFT code, r²SCAN relaxation (10 atoms, 192 k-points, 5 steps): 13 s on 16 vCPUs (AMD EPYC).", "Our DFT code, r²SCAN single point with band energies (10 atoms, 192 k-points, bands at 101 k-points): 19 s on 16 vCPUs (AMD EPYC).", "Our DFT code, r²SCAN single point with density of states (10 atoms, 72 k-points, 576-point k-mesh for the density of states): 30 s on 4 vCPUs (AMD EPYC).", "Our DFT code, r²SCAN+SOC single point with density of states (10 atoms, 72 k-points, 576-point k-mesh for the density of states): 50 s on 16 vCPUs (Intel Xeon).", "Together these used 53 vCPU-minutes."]}}